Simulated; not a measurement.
{"formula": "Mg2Ga2SeS4", "space_group": "P-3m1", "property": "electric field gradients and quadrupole couplings", "method": {"name": "r²SCAN+rVV10", "program": "dft", "known_error": "In our tests on 74 crystals, 83 quadrupole couplings of various elements lay typically 10% from the measured ones, and within 25% four times in five, though small ones can be far off."}, "notes": ["The gradients are for atoms at rest. Vzz is the tensor's principal value of largest size. A coupling is the size of eQVzz/h, for the isotope's tabulated quadrupole moment Q (Stone, IAEA, INDC(NDS)-0833, 2021). A site's number counts its element's sites in the structure's order."], "caution": "The crystal's structure or ground state is in some doubt; see the notes after the results.", "values": {"sites": {"Mg": {"Vzz_1e21_V_per_m2": -0.065, "asymmetry": 0.0, "isotope": "25Mg", "quadrupole_coupling_size_MHz": 0.312, "highest_NQR_line_MHz": 0.094}, "Ga": {"Vzz_1e21_V_per_m2": -6.97, "asymmetry": 0.0, "Vzz_axis": "along c (towards a neighbouring S)", "isotope": "69Ga", "quadrupole_coupling_size_MHz": 28.8, "highest_NQR_line_MHz": 14.4}, "Se": {"Vzz_1e21_V_per_m2": 4.64, "asymmetry": 0.0}, "S1": {"Vzz_1e21_V_per_m2": -9.82, "asymmetry": 0.0, "isotope": "33S", "quadrupole_coupling_size_MHz": 16.5, "highest_NQR_line_MHz": 8.24}, "S2": {"Vzz_1e21_V_per_m2": 12.8, "asymmetry": 0.0, "isotope": "33S", "quadrupole_coupling_size_MHz": 21.5, "highest_NQR_line_MHz": 10.8}}}, "structure": {"cell": {"a": 3.734, "c": 15.343}, "sites": [["Mg", "2d", "1/3", "2/3", 0.1056], ["Ga", "2d", "1/3", "2/3", 0.6661], ["Se", "1a", 0, 0, 0], ["S", "2d", "1/3", "2/3", 0.3971], ["S", "2d", "1/3", "2/3", 0.8084]], "relaxed_in": "r²SCAN+rVV10", "starting_structure": "a calculated one, made by putting other elements into a structure from the Materials Project or the Crystallography Open Database and relaxing it with the learned potential PET-OMat"}, "ground_state": {"method": "r²SCAN+rVV10", "program": "dft", "energy_above_hull_meV_per_atom": 42, "magnetic_order": "none"}, "notes_on_the_results": {"notes": ["By Löwdin's projections, Ga's p orbital along the axis of Vzz holds 0.58 electrons, and the two across it 0.53 each on average. These counts move charge from anions to cations, so they compare only between sites with like neighbours, and to about 0.03 electron. In our tests an imbalance of under 0.2 electron followed the gradient poorly.", "The remaining notes are on the crystal's structure and ground state.", "At its size, the gap in r²SCAN+rVV10 is typically 20 to 40% too narrow, by our tests, and can be under half the real one."]}, "run_times": {"this_property": ["r²SCAN+rVV10 single point with electric field gradients (9 atoms, 300 k-points): 11 s on 4 vCPUs (AMD EPYC).", "r²SCAN+rVV10 single point (9 atoms, 300 k-points): 13 s on 4 vCPUs (AMD EPYC).", "Together these used 96 vCPU-seconds."]}}